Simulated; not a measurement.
{"formula": "YIn2GaBr6", "space_group": "R3", "property": "electric field gradients and quadrupole couplings", "method": {"name": "r²SCAN+rVV10", "program": "dft", "known_error": "In our tests on 74 crystals, 83 quadrupole couplings of various elements lay typically 10% from the measured ones, and within 25% four times in five, though small ones can be far off."}, "notes": ["The gradients are for atoms at rest. Vzz is the tensor's principal value of largest size. A coupling is the size of eQVzz/h, for the isotope's tabulated quadrupole moment Q (Stone, IAEA, INDC(NDS)-0833, 2021). A site's number counts its element's sites in the structure's order.", "Spin–orbit coupling is left out, which can move the gradients at and beside In. In our tests it moved some heavy elements' by next to nothing, and Bi's in Bi₂Se₃ by over half.", "The remaining notes are on the crystal's structure and ground state.", "The gap of a halide in r²SCAN+rVV10 is typically 25 to 35% too narrow, by our tests."], "caution": "The crystal's structure or ground state is in some doubt; see the notes after the results.", "values": {"sites": {"Y": {"Vzz_1e21_V_per_m2": 0.87, "asymmetry": 0.0}, "In1": {"Vzz_1e21_V_per_m2": 0.175, "asymmetry": 0.0, "isotope": "115In", "quadrupole_coupling_size_MHz": 3.26, "highest_NQR_line_MHz": 0.544}, "In2": {"Vzz_1e21_V_per_m2": 2.07, "asymmetry": 0.0, "isotope": "115In", "quadrupole_coupling_size_MHz": 38.7, "highest_NQR_line_MHz": 6.44}, "Ga": {"Vzz_1e21_V_per_m2": 1.48, "asymmetry": 0.0, "isotope": "69Ga", "quadrupole_coupling_size_MHz": 6.1, "highest_NQR_line_MHz": 3.05}, "Br1": {"Vzz_1e21_V_per_m2": 6.61, "asymmetry": 0.72, "Vzz_axis": "at 21° to its shortest bond (to Y)", "isotope": "79Br", "quadrupole_coupling_size_MHz": 49.4, "highest_NQR_line_MHz": 26.7}, "Br2": {"Vzz_1e21_V_per_m2": 8.38, "asymmetry": 0.4, "Vzz_axis": "at 14° to its shortest bond (to Y)", "isotope": "79Br", "quadrupole_coupling_size_MHz": 62.5, "highest_NQR_line_MHz": 32.1}}}, "structure": {"cell": {"a": 8.076, "c": 18.182}, "sites": [["Y", "3a", 0, 0, 0], ["In", "3a", 0, 0, 0.2306], ["In", "3a", 0, 0, 0.7131], ["Ga", "3a", 0, 0, 0.4888], ["Br", "9b", 0.0475, 0.6356, 0.7626], ["Br", "9b", 0.0795, 0.3443, 0.5878]], "relaxed_in": "r²SCAN+rVV10", "starting_structure": "a calculated one from the Alexandria database"}, "ground_state": {"method": "r²SCAN+rVV10", "program": "dft", "energy_above_hull_meV_per_atom": 79, "magnetic_order": "none"}, "notes_on_the_results": {"notes": ["By Löwdin's projections, Br1's p orbital along the axis of Vzz holds 1.74 electrons, and the two across it 1.81 each on average; Br2's p orbital along the axis of Vzz holds 1.74 electrons, and the two across it 1.82 each on average. These counts move charge from anions to cations, so they compare only between sites with like neighbours, and to about 0.03 electron. In our tests an imbalance of under 0.2 electron followed the gradient poorly.", "The remaining notes are on the crystal's structure and ground state.", "The crystal's relaxation moved far from the starting structure."]}, "run_times": {"this_property": ["r²SCAN+rVV10 single point with electric field gradients (10 atoms, 5×5×5 k-mesh): 33 s on 4 vCPUs (Intel Xeon).", "r²SCAN+rVV10 single point (10 atoms, 5×5×5 k-mesh): 44 s on 4 vCPUs (Intel Xeon).", "Together these used 5.1 vCPU-minutes."]}}